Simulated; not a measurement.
{"title": "Ga dissolved in NiAl", "series": ["Ga in intermetallic compounds, on a host atom's site", "Guests in NiAl, on the Al site", "Guests in NiAl, on the Ni site"], "method": "Plane-wave PAW DFT in our DFT code, in a neutral periodic cell of the ideal crystal, of fixed size, at 0 K, with no zero-point energy or spin–orbit coupling. The learned potential PET-OMat-S 1.0 proposed starting structures, and gives none of the values. r²SCAN relaxed them with quicker settings: a 2×2×2 k-mesh, a smearing of 0.2 eV, coarser grids, larger cores for a host's late metals, and plane waves that fade out around 390 eV. r²SCAN's energies are single points at those structures, on a 6×6×6 mesh (interpolated from a coarser one) with that cutoff at 510 eV and a search for lower electronic and magnetic states, and are extrapolated from a smearing of 0.1 eV to none. PBEsol, RPBE and optB86b-vdW gave single points on the coarse mesh, with spin only where r²SCAN has moments and with those structures stretched to each one's own lattice, and take r²SCAN's correction for the mesh.", "definitions": "A solution energy is that of putting one guest atom in the crystal, and is positive where that costs energy. The guest comes from orthorhombic (α) Ga. A removed host atom goes to a reservoir at either of two limits. Each is where the host meets that pure element (face-centred cubic Ni; face-centred cubic Al) or, if that comes first, where the other element's vacancies cost nothing. Each method has its own limits, which are named as in r²SCAN. These are outer bounds, which ignore antisites, the host's other compounds and any that the guest would form. A relaxation volume is by how much the defect would swell a free crystal, from the cell's pressure. The strain energy is roughly what that swelling would take off the solution energy, and hasn't been taken off. A route's highest saddle includes the making of any vacancy, and so is its activation energy in equilibrium, along its easiest direction. Routes and sites that aren't listed aren't compared, and may be lower.", "known_errors": "These solution energies haven't been checked against measurements. In compounds, activation energies were on average 51% off the measured ones, and 9 of 10 were too high. That misses our mark for the values. In tests, a final mesh 1.6 times as dense moved 9 solution energies by 0.03 eV on average (0.9% of their size, and 0.06 eV at most). Cells of twice the size moved 15 solution energies by 0.05 eV on average (1.4% of their size, and 0.19 eV at most). VASP in our DFT code's place moved 9 solution energies by 0.01 eV on average (0.3% of their size, and 0.03 eV at most).", "doubts": ["Some of these results are doubtful; see the notes after them."], "host": {"name": "NiAl", "structure": "CsCl type", "space_group": "Pm-3m (221)", "r²SCAN lattice constants, Å": [2.864, 2.864, 2.864], "r²SCAN bulk modulus, GPa": 176, "supercell": "108 sites, at least 12.15 Å from their images", "formation energy, eV per atom": {"r²SCAN": -0.67, "PBEsol": -0.67, "RPBE": -0.64, "optB86b-vdW": -0.66}, "r²SCAN mean Bader charges, e": {"Ni": -1.94, "Al": 1.94}, "r²SCAN chemical potentials, in eV from the pure elements'": {"Ni-rich": {"Ni": 0.0, "Al": -1.35}, "Al-rich (where Ni vacancies cost nothing)": {"Ni": -1.06, "Al": -0.29}}}, "sites": {"on the Ni site": {"solution energy, eV": {"against pure Ni": {"r²SCAN": 1.82, "PBEsol": 1.76, "RPBE": 1.77, "optB86b-vdW": 1.83}, "Ni-rich": {"r²SCAN": 1.82, "PBEsol": 1.76, "RPBE": 1.77, "optB86b-vdW": 1.83}, "Al-rich (where Ni vacancies cost nothing)": {"r²SCAN": 0.76, "PBEsol": 0.64, "RPBE": 0.73, "optB86b-vdW": 0.77}}, "agreement": "r²SCAN, PBEsol, RPBE and optB86b-vdW put its value against pure Ni from 1.76 to 1.83 eV, a spread of 4% of r²SCAN's value.", "in r²SCAN": {"guest's nearest atoms' distances, Å": {"Al": [2.58, 2.58, 2.58, 2.58, 2.58, 2.58, 2.58, 2.58], "Ni": [2.84, 2.84, 2.84, 2.84, 2.84, 2.84]}, "guest's Bader charge, e": -1.25, "guest's Bader volume, Å³": 18.3, "guest's moment, μB": 0.0, "relaxation volume, Å³": 6.4, "those distances in the perfect crystal, Å": {"Al": [2.48, 2.48, 2.48, 2.48, 2.48, 2.48, 2.48, 2.48], "Ni": [2.86, 2.86, 2.86, 2.86, 2.86, 2.86]}, "guest's distance from the site, Å": 0.0, "largest move of a host atom, Å": 0.1, "strain energy of the fixed cell, eV": 0.02, "atoms around the guest (x y z from it, Å)": "Al -1.49 -1.49 -1.49; Al -1.49 1.49 -1.49; Al 1.49 -1.49 -1.49; Al -1.49 -1.49 1.49; Al -1.49 1.49 1.49; Al 1.49 -1.49 1.49; Al 1.49 1.49 1.49; Al 1.49 1.49 -1.49; Ni -2.84 0.00 0.00; Ni 0.00 0.00 -2.84; Ni 2.84 0.00 0.00; Ni 0.00 2.84 0.00; Ni 0.00 -2.84 0.00; Ni 0.00 0.00 2.84"}}, "on the Al site": {"solution energy, eV": {"against pure Al": {"r²SCAN": 0.61, "PBEsol": 0.5, "RPBE": 0.6, "optB86b-vdW": 0.58}, "Ni-rich": {"r²SCAN": -0.73, "PBEsol": -0.85, "RPBE": -0.67, "optB86b-vdW": -0.73}, "Al-rich (where Ni vacancies cost nothing)": {"r²SCAN": 0.32, "PBEsol": 0.27, "RPBE": 0.37, "optB86b-vdW": 0.34}}, "agreement": "r²SCAN, PBEsol, RPBE and optB86b-vdW put its value against pure Al from 0.50 to 0.61 eV, a spread of 18% of r²SCAN's value.", "in r²SCAN": {"guest's nearest atoms' distances, Å": {"Ni": [2.48, 2.48, 2.48, 2.48, 2.48, 2.48, 2.48, 2.48], "Al": [2.87, 2.87, 2.87, 2.87, 2.87, 2.87]}, "guest's Bader charge, e": 0.18, "guest's Bader volume, Å³": 12.3, "guest's moment, μB": 0.0, "relaxation volume, Å³": 0.3, "those distances in the perfect crystal, Å": {"Ni": [2.48, 2.48, 2.48, 2.48, 2.48, 2.48, 2.48, 2.48], "Al": [2.86, 2.86, 2.86, 2.86, 2.86, 2.86]}, "guest's distance from the site, Å": 0.0, "largest move of a host atom, Å": 0.01, "strain energy of the fixed cell, eV": 0.0, "atoms around the guest (x y z from it, Å)": "Ni 1.43 1.43 1.43; Ni -1.43 -1.43 -1.43; Ni 1.43 -1.43 1.43; Ni -1.43 -1.43 1.43; Ni -1.43 1.43 -1.43; Ni 1.43 -1.43 -1.43; Ni 1.44 1.43 -1.43; Ni -1.43 1.43 1.43; Al 0.00 0.00 -2.87; Al 0.00 2.87 0.00; Al 0.00 0.00 2.87; Al 0.00 -2.87 0.00; Al -2.87 0.00 0.00; Al 2.87 0.00 0.00"}}}, "compared": {"Ni-rich": {"lowest of these sites": {"r²SCAN": "Al site", "PBEsol": "Al site", "RPBE": "Al site", "optB86b-vdW": "Al site"}, "each route's highest saddle over the guest on its lowest site, eV": {"by Ni vacancies": {"r²SCAN": 6.41, "PBEsol": 6.36, "RPBE": 5.87, "optB86b-vdW": 6.1}, "by Al vacancies": {"r²SCAN": 2.94, "PBEsol": 2.78, "RPBE": 2.45, "optB86b-vdW": 2.53}}, "lowest of these routes": {"r²SCAN": "by Al vacancies", "PBEsol": "by Al vacancies", "RPBE": "by Al vacancies", "optB86b-vdW": "by Al vacancies"}}, "Al-rich (where Ni vacancies cost nothing)": {"lowest of these sites": {"r²SCAN": "Al site", "PBEsol": "Al site", "RPBE": "Al site", "optB86b-vdW": "Al site"}, "each route's highest saddle over the guest on its lowest site, eV": {"by Ni vacancies": {"r²SCAN": 3.24, "PBEsol": 3.01, "RPBE": 2.74, "optB86b-vdW": 2.91}, "by Al vacancies": {"r²SCAN": 3.99, "PBEsol": 3.89, "RPBE": 3.49, "optB86b-vdW": 3.59}}, "lowest of these routes": {"r²SCAN": "by Ni vacancies", "PBEsol": "by Ni vacancies", "RPBE": "by Ni vacancies", "optB86b-vdW": "by Ni vacancies"}}}, "notes_on_the_results": {"doubts": ["The route by Ni vacancies has doubts, which its own record lists.", "The route by Al vacancies has doubts, which its own record lists."]}, "run_times": ["r²SCAN relaxation of the perfect supercell, in our DFT code (108 atoms): 32 s on 16 vCPUs (AMD EPYC).", "r²SCAN single points at the full cutoff, on the fine mesh with a search for lower electronic states, and on the coarse mesh, in our DFT code, 2 runs (108 atoms): 1,017 to 2,915 s each on 16 vCPUs (AMD EPYC, Intel Xeon).", "single points in PBEsol, RPBE, optB86b-vdW, in our DFT code, 3 runs (108 atoms): 93 to 244 s each on 8 vCPUs (AMD EPYC, Intel Xeon).", "relaxations of a reference crystal or molecule in each functional, in our DFT code, 8 runs (1 to 8 atoms): 6 to 79 s each on 8 vCPUs (AMD EPYC, Intel Xeon).", "a search for single sites' forms with the learned potential PET-OMat-S 1.0, which only proposes structures, 2 runs (108 atoms): 53 to 63 s each on 4 vCPUs (AMD EPYC).", "r²SCAN relaxations of one site, in our DFT code, 2 runs (108 atoms): 69 to 80 s each on 8 vCPUs (AMD EPYC).", "r²SCAN single points at the full cutoff, on the fine mesh with a search for lower electronic states, and on the coarse mesh, in our DFT code (108 atoms): 753 s on 32 vCPUs (Intel Xeon)."]}